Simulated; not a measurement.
{"formula": "Cs2ZnBiH", "space_group": "P2_1/m", "property": "Bader charges", "method": {"name": "r²SCAN+rVV10, with Bader's analysis of the density", "program": "our DFT code", "known_error": "In our tests on over 100 crystals, our DFT code's and VASP's mean charges of an element differed by 0.01 e in the median, and by about 0.3 e at most, in perchlorates, where our DFT code's match a calculation with all the electrons."}, "notes": ["A Bader charge is not an oxidation state: in a salt it's usually smaller, and in an alloy it also counts how the atoms share the space.", "Our own script averages the atoms' charges, and gives any maximum of the density on a bond between two like atoms of a non-metal or metalloid to those atoms.", "The values leave out spin–orbit coupling.", "The remaining notes are on the crystal's structure and ground state.", "With spin–orbit coupling a gap in r²SCAN+rVV10 is usually too narrow, so it needn't be nearer the real one than the gap without."], "caution": "The crystal's structure or ground state is in some doubt; see the notes after the results.", "values": {"mean_charges_e": {"Cs": 0.71, "Zn": 0.21, "Bi": -1.08, "H": -0.55}, "mean_basin_volumes_Å3": {"Cs": 43.1, "Zn": 23.1, "Bi": 56.1, "H": 14.5}}, "structure": {"cell": {"a": 7.758, "b": 4.596, "c": 10.718, "beta": 109.03}, "sites": [["Cs", "2e", 0.1978, 0.25, 0.3994], ["Cs", "2e", 0.208, 0.25, 0.9604], ["Zn", "2e", 0.5451, 0.25, 0.7629], ["Bi", "2e", 0.646, 0.25, 0.283], ["H", "2e", 0.7739, 0.25, 0.8207]], "relaxed_in": "r²SCAN+rVV10", "starting_structure": "a calculated one from the Alexandria database"}, "ground_state": {"method": "r²SCAN+rVV10", "program": "our DFT code", "energy_above_hull_meV_per_atom": 29, "magnetic_order": "none"}, "notes_on_the_results": {"notes": ["The remaining notes are on the crystal's structure and ground state.", "Spin–orbit coupling narrows the gap in r²SCAN+rVV10 little, if at all. In our tests on such compounds of Pb, Bi or Po, that gap was typically 20 to 30% narrower than HSE06's, which may itself be too wide."]}, "run_times": {"this_property": ["Our DFT code, r²SCAN+rVV10 single point with Bader charges (10 atoms, 96 k-points): 32 s on 4 vCPUs (Intel Xeon)."]}}